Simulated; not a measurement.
{"formula": "RhCu5Zn2", "space_group": "Pbam", "property": "plasma frequency and Fermi velocity", "method": {"name": "r²SCAN", "program": "The DFT code and BoltzTraP2 26.3.1", "known_error": "In our tests on 28 metals, its plasma frequencies missed the measured ones by 13% in the median and were mostly too high, most of all in the magnets Fe and FeSn, at 1.7 and 2.6 times the measured."}, "notes": ["BoltzTraP2 interpolated the bands from 8892 irreducible k-points. The sums over the Fermi surface are at 300 K, without spin–orbit coupling. The plasma frequency is Drude's, unscreened. All electrons are taken to have one mean free path λ, which isn't calculated. Correlations that make electrons heavier are left out."], "values": {"plasma_frequency_eV": 4.81, "rms_fermi_velocity_1e5_m_per_s": 6.12, "resistivity_times_mean_free_path_1e-16_ohm_m2": 14.4, "lowest_plasma_frequency_eV": 4.06, "highest_plasma_frequency_eV": 5.51, "resistivity_times_mean_free_path_along_best_axis_1e-16_ohm_m2": 10.8, "resistivity_times_mean_free_path_along_worst_axis_1e-16_ohm_m2": 19.4}, "structure": {"cell": {"a": 5.2, "b": 10.349, "c": 3.631}, "sites": [["Rh", "2a", 0, 0, 0], ["Cu", "2c", 0, 0.5, 0], ["Cu", "4g", 0.0149, 0.2545, 0], ["Cu", "4h", 0.2378, 0.629, 0.5], ["Zn", "4h", 0.2393, 0.876, 0.5]], "relaxed_in": "r²SCAN", "starting_structure": "a calculated one from the Alexandria database"}, "ground_state": {"method": "r²SCAN", "program": "dft", "energy_above_hull_meV_per_atom": 44, "magnetic_order": "none"}, "notes_on_the_results": {"notes": ["The plasma frequency is 5.51 eV along c, 4.74 along b and 4.06 along a, with a root mean square of 4.81. On their own k-mesh, these sums have 0.29 states per eV and atom at the Fermi level.", "The resistivity times λ is 10.8 × 10⁻¹⁶ Ω m² along c, 15.6 along b and 19.4 along a, with a harmonic mean of 14.4."]}, "run_times": {"this_property": ["r²SCAN single point with band energies, 30 runs (16 atoms, 240 k-points): from 15 s (bands at 80 k-points) to 57 s (bands at 551 k-points) on 16 vCPUs, summing to 18 min.", "BoltzTraP2, band interpolation and Boltzmann transport, 4 runs (16 atoms, 7 bands): from 7 s (80 irreducible k-points) to 15 s (1,215 irreducible k-points) on 4 vCPUs (AMD EPYC), summing to 39 s.", "BoltzTraP2, band interpolation and Boltzmann transport, 2 runs (16 atoms, 7 bands): 37 s (3,311 irreducible k-points) and 4.3 min (8,892 irreducible k-points) on 32 vCPUs (Intel Xeon).", "Together these used 7.4 vCPU-hours."]}}